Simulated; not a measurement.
{"formula": "KGaSe3", "space_group": "P1", "property": "effective masses", "method": {"name": "r²SCAN+rVV10 without spin–orbit coupling or phonons, as the bare bands' conductivity masses, averaged over each edge's carriers at 300 K", "program": "The DFT code and BoltzTraP2 26.3.1", "known_error": "In our tests against HSE06 with spin–orbit coupling, r²SCAN's mean masses were 8% off for the electrons of 12 semiconductors and 13% off for the holes of nine, which were mostly too light."}, "notes": ["A carrier's mass is the harmonic mean over directions.", "The distance to the next band is the least at one k-point, among the states within 0.1 eV of the edge.", "Coordinates of k are in the reciprocal axes of the conventional cell.", "The remaining notes are on the crystal's structure and ground state.", "The gap in r²SCAN+rVV10 is typically 20 to 30% too narrow, by our tests."], "caution": "The crystal's structure or ground state is in some doubt; see the notes after the results.", "structure": {"cell": {"a": 6.899, "b": 7.124, "c": 7.405, "alpha": 112.32, "beta": 107.38, "gamma": 105.49}, "sites": [["K", "1a", 0, 0, 0], ["K", "1a", 0.4832, 0.7426, 0.3916], ["Ga", "1a", 0.3926, 0.2942, 0.6684], ["Ga", "1a", 0.902, 0.365, 0.6146], ["Se", "1a", 0.1759, 0.6972, 0.661], ["Se", "1a", 0.4733, 0.6782, 0.9076], ["Se", "1a", 0.5194, 0.269, 0.3945], ["Se", "1a", 0.6236, 0.207, 0.9113], ["Se", "1a", 0.9645, 0.4875, 0.9902], ["Se", "1a", 0.9961, 0.0556, 0.4812]], "relaxed_in": "r²SCAN+rVV10", "starting_structure": "a calculated one from the Alexandria database"}, "values": {"electron_mass_mₑ": 1.2, "electron_masses_by_direction_mₑ": {"at 12° from b": 0.85, "at 24° from c": 1.3, "at 12° from the normal to the bc plane": 1.8}, "electron_density_of_states_mass_mₑ": 1.9, "effective_density_of_conduction_states_at_300_K_per_cm3": 6.3e+19, "conduction_bottom_at": "near k = (0.03, 0.3, −0.33)", "distance_to_the_next_conduction_band_eV": 0.33, "hole_mass_mₑ": 2.1, "hole_masses_by_direction_mₑ": {"at 16° from b": 1.2, "at 27° from [10−1]": 2.3, "at 13° from the normal to the ab plane": 5.7}, "hole_density_of_states_mass_mₑ": 3.0, "effective_density_of_valence_states_at_300_K_per_cm3": 1.3e+20, "valence_top_at": "near k = (0.04, 0.03, −0.1)", "distance_to_the_next_valence_band_eV": 0.21}, "ground_state": {"method": "r²SCAN+rVV10", "program": "dft", "energy_above_hull_meV_per_atom": 34, "magnetic_order": "none"}, "notes_on_the_results": {"notes": ["The remaining notes are on the crystal's structure and ground state.", "Learned potentials relaxed some other structures of this formula and put them higher, and DFT didn't calculate them, so one may still be lower."]}, "run_times": {"this_property": ["r²SCAN+rVV10 single point with band energies, 5 runs (10 atoms, 36 k-points): from 13 s (bands at 92 k-points) to 33 s (bands at 320 k-points) on 16 vCPUs, summing to 1.7 min.", "r²SCAN+rVV10 single point with band energies (10 atoms, 36 k-points, bands at 2 k-points): 14 s on 4 vCPUs (Intel Xeon).", "BoltzTraP2, band interpolation and Boltzmann transport (10 atoms, 4 bands, 611 irreducible k-points): 9 s on 4 vCPUs (AMD EPYC).", "Together these used 29 vCPU-minutes."]}}